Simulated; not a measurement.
{"formula": "Mg5TiPd6", "space_group": "Cmmm", "property": "electric field gradients and quadrupole couplings", "method": {"name": "r²SCAN", "program": "our DFT code", "known_error": "In our tests on 74 crystals, 83 quadrupole couplings of various elements lay typically 10% from the measured ones, and within 25% four times in five, though small ones can be far off."}, "notes": ["The gradients are for atoms at rest. Vzz is the tensor's principal value of largest size. A coupling is the size of eQVzz/h, for the isotope's tabulated quadrupole moment Q (Stone, IAEA, INDC(NDS)-0833, 2021). A site's number counts its element's sites in the structure's order."], "caution": "Some of these results are doubtful; see the notes after them.", "structure": {"cell": {"a": 4.51, "b": 13.554, "c": 6.177}, "sites": [["Mg", "2a", 0, 0, 0], ["Mg", "4i", 0, 0.3337, 0], ["Mg", "4j", 0, 0.3303, 0.5], ["Ti", "2d", 0, 0, 0.5], ["Pd", "4l", 0, 0.5, 0.2592], ["Pd", "8n", 0, 0.1615, 0.2511]], "relaxed_in": "r²SCAN", "starting_structure": "a calculated one from the Alexandria database"}, "values": {"sites": {"Mg1": {"Vzz_1e21_V_per_m2": -0.45, "asymmetry": 0.23, "isotope": "25Mg", "quadrupole_coupling_size_MHz": 2.17, "highest_NQR_line_MHz": 0.645}, "Mg2": {"Vzz_1e21_V_per_m2": -0.22, "asymmetry": 0.08, "isotope": "25Mg", "quadrupole_coupling_size_MHz": 1.06, "highest_NQR_line_MHz": 0.316}, "Mg3": {"Vzz_1e21_V_per_m2": 0.17, "asymmetry": 0.27, "isotope": "25Mg", "quadrupole_coupling_size_MHz": 0.804, "highest_NQR_line_MHz": 0.238}, "Ti": {"Vzz_1e21_V_per_m2": 1.17, "asymmetry": 0.31, "Vzz_axis": "along c", "isotope": "49Ti", "quadrupole_coupling_size_MHz": 6.99, "highest_NQR_line_MHz": 1.48}, "Pd1": {"Vzz_1e21_V_per_m2": 4.04, "asymmetry": 0.57, "isotope": "105Pd", "quadrupole_coupling_size_MHz": 64.4, "highest_NQR_line_MHz": 18.3}, "Pd2": {"Vzz_1e21_V_per_m2": 3.14, "asymmetry": 0.02, "isotope": "105Pd", "quadrupole_coupling_size_MHz": 50.0, "highest_NQR_line_MHz": 15.0}}}, "ground_state": {"method": "r²SCAN", "program": "our DFT code", "energy_above_hull_meV_per_atom": 5, "magnetic_order": "none"}, "notes_on_the_results": {"notes": ["The gradient at Pd1 and Pd2 is what is left of large parts that cancel. In our repeats of gradients over 0.3 × 10²¹ V/m² that passed our other checks, our DFT code's and VASP's sizes differed by over a quarter at 3 of 36 sites of Pd and 12 of 55 of Pt.", "At Mg1, Mg2, Mg3, Pd1 and Pd2, a coarser mesh of k-points may change the gradient by up to a quarter, or by 0.04 × 10²¹ V/m² where it is small."]}, "run_times": {"this_property": ["Our DFT code, r²SCAN single point with electric field gradients, 2 runs (12 atoms): 12 s (480 k-points) and 17 s (1,050 k-points) on 16 vCPUs (AMD EPYC)."]}}